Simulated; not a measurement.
{"material": "amorphous Ge₃₅As₂₆Se₃₉", "family": "infrared chalcogenide glasses", "design": {"base": "As", "second": "Se", "second_percent": 39, "third": "Ge", "third_percent": 35, "fourth": null, "fourth_percent": 0}, "nominal_atomic_percent": {"As": 26.0, "Ge": 35.0, "Se": 39.0}, "method": "One cell of this glass, which learned potentials quenched from the melt and DFT then relaxed. One cell's values scatter about the glass's. The melts were cooled under a load, which was chosen to bring six trial glasses near their measured densities. So fast a quench leaves more disorder than a real glass has, and the composition may really crystallise or unmix. VASP then calculated the cells in r²SCAN+rVV10 at one k-point, without spin. A cell counts as relaxed if no force is over 0.15 eV/Å. A learned potential proposes how the ions follow a strain or a field, and directions in which it slides are pinned. That can leave one cell's modulus a fifth too high. The moduli are Voigt's averages, an upper bound. Neighbours are counted within 0.4 Å of the sum of their covalent radii but not across four-membered rings, and their means are over the atoms. The mean bond length averages each kind of bond's median. The formation energy is from the elements' crystals and molecules, whose runs had their own cutoff and k-meshes, with no correction. The electrons' responses are plain r²SCAN's. The spectrum is of independent electrons on a finer mesh, with the empty bands raised by HSE06's shift. Tauc's line is fitted where α is 100,000 to 400,000 per cm. The index is at 1550 nm, from that spectrum alone. The index leaves out the defects' absorption, below the Tauc gap or under 0.25 eV in r²SCAN. A nearly gapless cell's index can be a fifth from the others'.", "check_against_measurements": {"summary": "Against measurements on chalcogenide films and glasses, this method's mean error, and its root-mean-square error in a change, were: density 3% low and 4% (32 cases, and 1 with no value); Young's modulus 14% low and 20% (32 cases); index 7% high and 11% (18 cases); dielectric constant κ 4% high and 24% (8 cases, and 2 with no value); Tauc gap 22% low and 29% (27 cases). Over amorphous materials of all sorts, they were 1% high and 2% for 50 bond lengths, and 1% high and 13% for 53 coordination numbers. Between like materials the Tauc gap did no better than predicting no change. There were too few cases to judge dielectric constant κ. No formation energy or thermal conductivity was compared.", "properties": {"density": {"bar": "met", "least_change_taken_as_resolved": "10%"}, "Young's modulus": {"bar": "missed, with an error in a change of 20%, against a bar of 13% and 44% for predicting no change", "least_change_taken_as_resolved": "22%"}, "refractive index": {"bar": "missed, with an error in a change of 11%, against a bar of 3.5% and 22% for predicting no change", "least_change_taken_as_resolved": "13%"}, "mean bond length": {"bar": "missed, with an error in a change of 2.7% among films, against a bar of 2% and 22% for predicting no change", "least_change_taken_as_resolved": "4%"}, "mean coordination number": {"bar": "missed, with an error in a change of 13% (15% among films), against a bar of 10% and 69% for predicting no change", "least_change_taken_as_resolved": "17%"}}, "failed": {"Tauc gap, between like materials": "an error in a change of 29%, against a bar of 9% and 24% for predicting no change"}}, "atoms_in_the_cell": {"As": 26, "Ge": 35, "Se": 39}, "density_g_per_cm3": 4.748, "youngs_modulus_gpa": 24.23, "mean_coordination": 2.88, "mean_bond_length_angstrom": 2.466, "formation_energy_ev_per_atom": -0.056, "refractive_index": 3.541, "tauc_gap_ev": 0.902, "bulk_modulus_gpa": 20.179, "shear_modulus_gpa": 9.32, "hse06_gap_between_levels_at_gamma_ev": 0.627, "failures": ["It gave no response to a field. Its gap in r²SCAN is under 0.25 eV, which is too narrow for a finite field."], "structure_from_the_learned_potential": {"cubic_cell_side_angstrom": 13.824, "positions_angstrom": {"As": [[11.751, 9.479, 6.538], [10.838, 2.764, 0.96], [10.273, 0.481, 1.851], [10.295, 3.667, 3.172], [7.395, 12.405, 2.737], [12.153, 12.346, 4.374], [9.398, 2.134, 7.457], [0.134, 12.878, 10.643], [1.761, 12.1, 12.383], [8.741, 3.349, 13.582], [12.024, 11.021, 8.502], [1.262, 1.253, 10.53], [8.882, 1.345, 12.06], [11.397, 0.829, 4.091], [5.219, 12.549, 1.485], [12.082, 13.691, 12.106], [7.303, 0.684, 4.179], [4.574, 13.032, 9.664], [3.182, 11.17, 10.576], [5.442, 10.727, 11.553], [3.02, 0.896, 8.762], [1.671, 8.11, 5.383], [5.716, 8.334, 10.875], [11.102, 1.909, 11.051], [2.364, 0.672, 12.682], [9.967, 12.135, 9.239]], "Ge": [[2.434, 8.111, 12.729], [4.004, 8.621, 5.733], [2.392, 13.601, 6.57], [10.985, 10.332, 2.433], [12.692, 7.882, 8.124], [8.498, 9.573, 13.206], [5.092, 10.372, 0.19], [2.015, 6.478, 7.555], [11.766, 6.8, 4.274], [2.948, 5.612, 0.798], [0.681, 12.766, 3.375], [6.848, 10.784, 4.601], [7.043, 11.83, 6.923], [12.356, 13.583, 0.762], [4.398, 3.18, 8.636], [0.116, 3.696, 5.623], [12.255, 9.939, 12.66], [7.715, 6.388, 4.48], [2.116, 6.039, 4.246], [10.771, 0.671, 8.893], [5.819, 8.664, 8.371], [12.854, 12.526, 6.764], [8.132, 5.75, 12.43], [5.191, 1.862, 5.294], [7.556, 2.599, 10.413], [9.378, 0.573, 5.5], [7.974, 2.845, 3.233], [0.543, 3.697, 9.315], [4.592, 0.487, 11.771], [10.697, 11.682, 11.592], [13.634, 7.766, 11.298], [3.281, 0.075, 3.187], [13.743, 4.604, 0.122], [9.44, 8.624, 6.36], [11.218, 5.059, 10.416]], "Se": [[4.371, 13.047, 5.381], [10.543, 8.744, 0.23], [0.312, 0.874, 1.753], [6.121, 0.141, 13.573], [4.248, 6.408, 12.868], [4.324, 2.256, 3.062], [12.845, 0.924, 7.695], [2.749, 4.558, 9.786], [8.121, 8.338, 11.134], [13.814, 5.104, 3.487], [2.551, 4.322, 5.899], [9.121, 6.333, 6.557], [6.873, 8.94, 0.961], [11.29, 7.65, 10.025], [7.997, 4.872, 10.03], [6.829, 3.201, 1.213], [1.213, 1.012, 4.925], [7.984, 9.742, 8.004], [13.359, 5.652, 7.48], [13.655, 5.026, 11.291], [10.615, 5.704, 12.653], [0.864, 8.637, 9.182], [0.946, 6.943, 0.675], [4.198, 10.191, 7.558], [4.039, 5.979, 2.854], [9.754, 5.964, 2.733], [12.668, 8.657, 2.976], [8.744, 9.216, 4.154], [9.412, 12.166, 6.182], [5.319, 6.881, 6.868], [7.161, 3.913, 5.14], [8.685, 11.9, 12.882], [3.001, 9.565, 0.841], [1.257, 11.601, 6.988], [5.255, 2.755, 11.179], [2.108, 3.476, 0.417], [4.979, 9.518, 3.773], [7.334, 1.35, 8.388], [12.994, 11.285, 0.914]]}}, "structure_relaxed_by_dft": {"cubic_cell_side_angstrom": 13.834, "positions_angstrom": {"As": [[11.74, 9.474, 6.58], [10.849, 2.796, 1.118], [10.192, 0.531, 2.018], [10.242, 3.713, 3.3], [7.432, 12.439, 2.785], [12.066, 12.404, 4.425], [9.287, 2.149, 7.531], [0.292, 12.705, 10.285], [1.719, 11.865, 12.132], [8.76, 3.37, 13.665], [11.996, 11.036, 8.562], [1.258, 1.143, 10.549], [8.792, 1.357, 12.144], [11.364, 0.906, 4.205], [5.212, 12.529, 1.57], [12.343, 0.107, 12.044], [7.223, 0.679, 4.252], [4.69, 13.1, 9.708], [3.393, 11.154, 10.448], [5.654, 10.8, 11.49], [3.057, 0.896, 8.818], [1.655, 8.105, 5.265], [5.747, 8.38, 10.882], [10.907, 2.013, 11.045], [2.262, 0.383, 12.717], [9.957, 12.158, 9.365]], "Ge": [[2.658, 7.976, 12.58], [4.01, 8.559, 5.623], [2.345, 13.64, 6.6], [11.024, 10.303, 2.234], [12.684, 7.907, 8.197], [8.597, 9.623, 13.189], [5.188, 10.427, 0.105], [1.96, 6.522, 7.506], [11.795, 6.786, 4.2], [3.108, 5.5, 0.734], [0.602, 12.907, 3.469], [6.83, 10.745, 4.588], [6.945, 11.848, 6.881], [12.224, 13.671, 0.732], [4.454, 3.14, 8.695], [0.11, 3.685, 5.635], [12.34, 10.089, 12.598], [7.675, 6.406, 4.519], [2.077, 6.013, 4.177], [10.682, 0.694, 8.952], [5.815, 8.633, 8.33], [12.786, 12.554, 6.788], [8.221, 5.728, 12.526], [5.115, 1.858, 5.361], [7.404, 2.6, 10.563], [9.302, 0.599, 5.572], [7.896, 2.871, 3.318], [0.704, 3.618, 9.274], [4.561, 0.434, 11.914], [10.867, 11.958, 11.67], [13.583, 7.779, 11.364], [3.208, 0.125, 3.11], [0.067, 4.483, 13.804], [9.428, 8.638, 6.422], [11.17, 4.938, 10.395]], "Se": [[4.273, 13.055, 5.317], [10.676, 8.724, 0.077], [0.156, 0.95, 1.831], [6.017, 0.321, 13.807], [4.543, 6.351, 12.948], [4.258, 2.302, 3.124], [12.803, 0.914, 7.785], [2.829, 4.694, 9.672], [8.162, 8.321, 11.131], [0.011, 4.992, 3.401], [2.524, 4.388, 5.944], [9.114, 6.331, 6.592], [6.97, 9.013, 0.957], [11.297, 7.656, 10.114], [7.936, 4.852, 10.119], [6.834, 3.366, 1.273], [1.155, 1.099, 4.988], [7.954, 9.805, 8.027], [13.326, 5.702, 7.471], [13.639, 4.914, 11.185], [10.718, 5.601, 12.688], [0.819, 8.711, 9.26], [1.102, 6.836, 0.506], [4.148, 10.094, 7.469], [4.049, 5.938, 2.864], [9.712, 5.987, 2.709], [12.699, 8.633, 2.918], [8.777, 9.237, 4.21], [9.359, 12.194, 6.244], [5.388, 6.855, 6.764], [7.03, 3.95, 5.226], [8.828, 11.969, 13.011], [3.091, 9.535, 0.665], [1.184, 11.614, 6.846], [5.088, 2.756, 11.321], [2.294, 3.364, 0.238], [5.008, 9.473, 3.678], [7.3, 1.247, 8.564], [13.029, 11.348, 0.888]]}}, "run_times": ["melt and quench on a learned NEP in LAMMPS, and an anneal on PET-MAD-S 1.6, 6 runs (100 atoms): 721 to 1,103 s each on 4 vCPUs (AMD EPYC, Intel Xeon).", "r²SCAN+rVV10 relaxation in VASP, 6 runs (100 atoms): 539 to 830 s each on 16 vCPUs (AMD EPYC, Intel Xeon).", "r²SCAN response to a field in VASP, 3 runs (100 atoms): 1,935 to 3,239 s each on 16 vCPUs (AMD EPYC).", "r²SCAN+rVV10 force constants in VASP, 3 runs (100 atoms): 618 to 2,785 s each on 16 vCPUs (AMD EPYC).", "r²SCAN+rVV10 elastic constants in VASP, 6 runs (100 atoms): 888 to 2,106 s each on 16 vCPUs (AMD EPYC).", "HSE06 levels in VASP, 4 runs (100 atoms): 135 to 252 s each on 16 vCPUs (AMD EPYC, Intel Xeon).", "r²SCAN optical spectrum in VASP, 4 runs (100 atoms): 431 to 791 s each on 16 vCPUs (AMD EPYC).", "r²SCAN response to a field in VASP, with no result: 117 s on 16 vCPUs (AMD EPYC)."]}